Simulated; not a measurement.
{"formula": "AcBi3S6", "space_group": "P2_1/m", "property": "point defect", "of": {"defect": "Bi on Ac's site"}, "method": {"name": "r²SCAN+rVV10 supercell at one k-point, searched from several starting structures in PBEsol, corrected for its size, and set against HSE06's band edges", "program": "VASP 6.6.1, with our DFT code for the band edges and the permittivity, and pydefect 0.10.1 for the correction", "known_error": "This sort of defect wasn't checked systematically, but donors' levels deeper than 0.1 eV were 0.4 eV from measured ones on average, and anion vacancies' 0.6 eV; formation energies were 0.5 eV off for Schottky and Frenkel pairs, nearly all in halides, and a like calculation of neutral oxygen vacancies was 0.8 eV off."}, "notes": ["Charges from +2 to 0 were calculated, in a supercell of 60 atoms whose images lie 11.6 Å apart. There, at one mean-value k-point, away from Γ, VASP relaxed ten defect structures with PBEsol, and then, with r²SCAN+rVV10, the best at each charge that the defect held. A relaxation stops, often at its first step in the second functional, once it is predicted to gain under 4 meV more in the first or 8 meV in the second, and that gain is counted. One that runs out of steps may have up to 50 meV left. The size correction (after Kumagai and Oba) uses a static permittivity of 22 to 51 by axis.", "Only the nearest neighbours are listed, so longer bonds may be left out.", "The remaining notes are on the crystal's structure and ground state.", "Without spin–orbit coupling, the gap in r²SCAN+rVV10 of a compound of Pb, Bi or Po can be far wider than the real one, as it is in PbTe and Bi₂Te₃.", "With spin–orbit coupling a gap in r²SCAN+rVV10 is usually too narrow, so it needn't be nearer the real one than the gap without."], "caution": "Some of these results are doubtful; see the notes after them.", "structure": {"cell": {"a": 11.604, "b": 4.088, "c": 11.766, "beta": 107.63}, "sites": [["Bi", "2e", 0.0551, 0.25, 0.1645], ["Bi", "2e", 0.3445, 0.25, 0.9042], ["Bi", "2e", 0.814, 0.25, 0.5206], ["Ac", "2e", 0.4545, 0.25, 0.3059], ["S", "2e", 0.0256, 0.25, 0.3835], ["S", "2e", 0.0996, 0.25, 0.9259], ["S", "2e", 0.3816, 0.25, 0.5353], ["S", "2e", 0.5745, 0.25, 0.8969], ["S", "2e", 0.6994, 0.25, 0.2486], ["S", "2e", 0.7572, 0.25, 0.7247]], "relaxed_in": "r²SCAN+rVV10", "starting_structure": "a calculated one from the Open Quantum Materials Database"}, "values": {"host_band_gap_eV": 2.04, "stable_charges": [0], "further_charges_may_be_stable": true, "transition_levels": [], "formation_energy_with_fermi_level_at_valence_band_top_eV": {"0": 0.14}, "formation_energy_with_fermi_level_in_mid_gap_eV": 0.14, "growth_for_these_energies": {"favours_the_defect": "most", "chemical_potentials_from_elements_at_0_K_eV": {"Bi": 0.0, "Ac": -5.32}, "in_equilibrium_with": ["solid Bi₂S₃ from the Materials Project"]}, "opposite_growth": {"chemical_potentials_from_elements_at_0_K_eV": {"Bi": -0.5, "Ac": -5.74}, "in_equilibrium_with": ["solid Ac₂S₃ (structure by analogy)"], "adds_to_formation_energy_eV": 0.08}}, "ground_state": {"method": "r²SCAN+rVV10", "program": "our DFT code", "energy_above_hull_meV_per_atom": 0, "magnetic_order": "none"}, "notes_on_the_results": {"notes": ["Aligned by the mean electrostatic potential, HSE06's valence-band top lies 0.29 eV below r²SCAN+rVV10's, and its conduction-band bottom 0.11 eV above r²SCAN+rVV10's, whose gap is 1.64 eV with the supercell's settings. These values leave out spin–orbit coupling, which narrows the ground state's gap by 0.62 eV. Unless it is said below, a deep level stays put while those edges move, so its depth changes by that edge's shift.", "The defect is neutral at every Fermi level, with no level in the gap.", "At a charge of 0, it has 4 S at 2.68 to 2.88 Å, where Ac had 8 S at 3.02 to 3.13 Å (of which 4 S are now 3.29 to 3.36 Å away), and lies 0.3 Å off the site.", "No run was made at a negative charge, since the search stops where PBEsol shows no level of the defect's own for more electrons, so such a state isn't ruled out."]}, "run_times": {"this_property": ["Our DFT code, r²SCAN single point, 2 runs (20 atoms): 63 s (18 k-points) and 72 s (84 k-points) on 4 vCPUs (Intel Xeon).", "Our DFT code, r²SCAN single point with band energies, 3 runs (20 atoms, 18 k-points): from 47 s (bands at 35 k-points) to 75 s (bands at 67 k-points) on 4 vCPUs (Intel Xeon), summing to 3.2 min.", "Our DFT code, r²SCAN single point with band energies (20 atoms, 48 k-points, bands at 4 k-points): 26 s on 16 vCPUs (Intel Xeon).", "Our DFT code, HSE06 single point with band energies (20 atoms, 15 k-points, bands at 3 k-points): 1.9 min on 32 vCPUs (Intel Xeon).", "Our DFT code, r²SCAN DFPT Γ-point phonons, permittivity and Born charges with their ground state (20 atoms, 36 k-points, 144-point k-mesh for the field's response in a reduced basis): 36 min on 16 vCPUs (Intel Xeon).", "Our DFT code, r²SCAN DFPT permittivity and Born charges with their ground state (20 atoms, 120 k-points, 384-point k-mesh for the field's response in a reduced basis): 20 min on 16 vCPUs (Intel Xeon).", "pydefect, finite-size charge corrections, 5 runs: 2 to 3 s each on 4 vCPUs (AMD EPYC), summing to 11 s.", "Its runs, timed or not, include those on the perfect crystal, and any on an element, but not those behind its hull of competing phases."]}}